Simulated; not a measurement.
{"series": "cyclo[CCCH2CH2CCCH2CH2]*, on the clean faces of conductors", "what_changes": "the face", "about": "These values are gathered from the members' own records, and the series may have further members that aren't given here. A pair of members is compared in the methods that have both. The methods disagree on it if two put it in opposite orders, each by more than any stated margin, and it's otherwise too close to tell if one is within that margin. Signs are counted likewise. A percentage is null where the mean size is within the margin. Agreement between methods doesn't show that they're right.", "quantities": [{"quantity": "the energy of 8 CH4(g) → cyclo[CCCH2CH2CCCH2CH2]* + 12 H2(g), in eV", "methods_and_checks": ["Plane-wave PAW DFT. rev-vdW-DF2 made the structures and vibrations, from starts that learned potentials proposed, and r²SCAN+rVV10, optB88-vdW and RPBE are single points on those structures. optB88-vdW is close kin to rev-vdW-DF2, so their agreement shows little, and RPBE has no dispersion, so it binds large fragments too weakly. A star marks what is adsorbed. Each fragment is alone in its cell on a clean face, where a film that grows is crowded and rough. Energies are electronic, with no zero-point energy unless they say so. Against 9 binding energies of H, O and small molecules on Ru, Rh and Ir, derived from measurements, the mean absolute error was 0.33 eV (29% of the mean size) in rev-vdW-DF2, 0.49 (43%) in r²SCAN+rVV10, 0.33 (29%) in optB88-vdW and 0.29 (25%) in RPBE. In rev-vdW-DF2, all of them were too strong. RPBE's error is mostly that of NH₃ and two alkanes, which it binds too weakly or not at all. In rev-vdW-DF2, 7 differences between them of over 0.2 eV (0.61 on average) were 25% off, and 100% had the right sign. So rev-vdW-DF2 missed our pass mark (0.2 eV and 25%, with differences under 50% off and 85% right in sign). Trends between faces are barely tested. No measured case had a halogen, a precursor or a large ligand, or was on Mo or a compound."], "members": [{"member": "Ir(100)", "rev-vdW-DF2": 5.87, "r²SCAN+rVV10": 6.6, "optB88-vdW": 6.07, "RPBE": 8.89}, {"member": "Ir(211)", "rev-vdW-DF2": 6.42, "r²SCAN+rVV10": 7.05, "optB88-vdW": 6.66, "RPBE": 9.64}], "agreement": {"margin": 0.05, "all methods but RPBE": {"on_each_member's_sign": {"agree": 2, "disagree": 0}, "on_each_pair's_order": {"agree": 1, "disagree": 0}}, "all methods": {"on_each_member's_sign": {"agree": 2, "disagree": 0}, "on_each_pair's_order": {"agree": 1, "disagree": 0}}, "r²SCAN+rVV10 against rev-vdW-DF2": {"on_each_member's_sign": {"agree": 2, "disagree": 0}, "on_each_pair's_order": {"agree": 1, "disagree": 0}, "mean_difference": 0.68, "mean_absolute_difference_as_percent_of_the_mean_size": 11.1, "mean_absolute_difference_in_changes_between_members_as_percent_of_their_mean_size": 18.2}, "optB88-vdW against rev-vdW-DF2": {"on_each_member's_sign": {"agree": 2, "disagree": 0}, "on_each_pair's_order": {"agree": 1, "disagree": 0}, "mean_difference": 0.22, "mean_absolute_difference_as_percent_of_the_mean_size": 3.6, "mean_absolute_difference_in_changes_between_members_as_percent_of_their_mean_size": 7.3}, "RPBE against rev-vdW-DF2": {"on_each_member's_sign": {"agree": 2, "disagree": 0}, "on_each_pair's_order": {"agree": 1, "disagree": 0}, "mean_difference": 3.12, "mean_absolute_difference_as_percent_of_the_mean_size": 50.8, "mean_absolute_difference_in_changes_between_members_as_percent_of_their_mean_size": 36.4}}}]}